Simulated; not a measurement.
{"material": "amorphous SiO₂/largely crystalline HfO₂ with an oxide layer of 50% Dy and 50% Po", "family": "dipole layers between amorphous silica and largely crystalline hafnia", "design": {"dopant": "Dy", "codopant": "Po", "share": 50}, "added_cations_1e14_per_cm2": {"Dy": 3.63, "Po": 3.63}, "method": "Learned potentials made this structure. NEP89 quenched the two films, and PET-MAD relaxed them, and then, with every mass set to 25 u, melted the middle of the stack at 5000 K, held it at 3200 K for 4.5 ps, cooled it to 1400 K in 9 ps and then to 100 K, and relaxed it. r²SCAN in our DFT code at 500 eV (PAW, Γ point, dipole correction) then relaxed it for up to 12 steps, towards 0.12 eV/Å. Atoms tagged 0 stayed where the potentials put them, and those tagged 2 moved as one body. The undoped stacks' and crystalline oxides' values were calculated beforehand in our DFT code, with the same PAW files. A threshold shift is the vacuum step of a blank, which is the same stack with a layer of HfO₂, less this stack's. The learned potential is poor for open 4f shells, so it melted Y in place of Dy, and only the DFT relaxation tells the two apart. There Dy is trivalent, with its 4f electrons held in the core, so their levels are left out of the gap.", "check_against_measurements": "This method missed its check: for six elements, differences between mean shifts were 0.32 V off, where 0.25 was allowed and predicting no change gives 0.44. That supports a large change's direction, and not its size. The other quantities are unchecked. Measured with Dy alone, in other stacks: about −0.25 V from a 1 nm cap, of which an unknown share reached the interface (Van Elshocht et al., Journal of Vacuum Science and Technology B 27, 209, 2009). No measured shift was compared for Po.", "limits": "There is no silicon channel, gate metal or fixed charge, and the layer was put at the interface by hand. The potentials have no explicit long-range electrostatics. PET-MAD's energies favour large dipoles more than r²SCAN's do, so it probably exaggerates differences between layers. The slab's free faces can set its gap. The melt's height is fixed by an assumed volume for each oxide, which the added thickness mostly repeats.", "note": "This is one small glass. Its step scatters from glass to glass by 0.6 to 1.2 V, depending on the layer, so only the mean of many is a prediction. A state's shares are as our DFT code divides it among the atoms, and another division would give other shares.", "caution": "Some of these results are doubtful; see the notes after them.", "zero_of_the_shifts": "The blank only adds HfO₂ to HfO₂, which should shift nothing, yet its vacuum step lies 0.26 ± 0.05 V from that of the stack with no layer, for an unknown cause. So the zero of these shifts is unsure by about that much, and those from the blank were mostly more negative than the measured ones.", "threshold_shift_of_all_cells_V": {"mean": -0.681, "standard_error": 0.073, "cells": 126, "mean_from_the_stack_with_no_layer": -0.402}, "r2SCAN": {"vacuum_step_hafnia_less_silica_eV": 0.381, "slab_gap_eV": 2.246, "highest_filled_state_shares": {"O": 0.95, "Si": 0.0, "Hf": 0.05, "Dy": 0.0, "Po": 0.0}, "lowest_empty_state_shares": {"O": 0.49, "Si": 0.03, "Hf": 0.01, "Dy": 0.0, "Po": 0.47}, "threshold_shift_V": -1.657, "largest_force_left_eV_per_angstrom": 0.06, "dopants": {"Dy": {"effective_coordination_number": 5.82, "oxygen_bond_angstrom": 2.281, "share_of_its_oxygens_on_Si": 0.26, "share_of_its_oxygens_on_Hf": 0.74}, "Po": {"effective_coordination_number": 3.98, "oxygen_bond_angstrom": 2.093, "share_of_its_oxygens_on_Si": 0.5, "share_of_its_oxygens_on_Hf": 0.38}}, "Si_O_Si_bridges": 43, "oxygens_on_one_Si": 11, "O_O_bonds": 0}, "structure_from_the_learned_potentials": {"cell_angstrom": [10.5, 10.5, 29.0], "elements": "O O O O O O Si O Si Si Si O O O O O Si Si Si O O O O O O Si Si Si O O O Si O O O O Si O O O O Si O O O O Si Si O O Si Si O O Si O O O O O Si Si Si Si O O O Si O O O Si O O Hf O O Hf Hf Hf O O O Hf O O O O Hf O O O Hf O O Hf O O O O Hf O Hf O O Hf O O O O O O Hf Hf Hf O Hf Hf O O O Hf Hf O Hf O O O Hf O Hf O O O O O O O O Hf Hf O O Hf O Dy Dy O O O O O Po O Po Po O O O Dy O Po O O Dy O", "tags": "0100011001001011101011011001110111101000011011110111000011000001101010102222111211211221221221212221112212222111221111111222111212112121212222111111111111111111111111", "positions_angstrom": [[2.609, 7.785, 8.178], [8.45, 5.514, 11.66], [5.663, 5.964, 8.395], [4.306, 8.141, 6.229], [8.296, 1.01, 6.066], [4.599, 5.054, 13.581], [9.251, 1.232, 12.028], [8.242, 5.737, 7.39], [5.286, 4.387, 8.328], [0.87, 5.227, 13.687], [10.488, 8.053, 6.343], [6.395, 3.799, 7.319], [1.934, 4.76, 9.646], [2.153, 3.563, 5.609], [5.419, 3.683, 9.784], [1.193, 9.751, 9.456], [2.133, 5.858, 10.816], [8.825, 5.439, 5.903], [1.276, 8.165, 9.017], [3.838, 4.085, 7.666], [4.729, 1.144, 10.032], [4.17, 7.616, 13.269], [0.274, 1.742, 5.899], [8.577, 2.724, 11.95], [5.69, 9.834, 12.748], [6.728, 1.001, 6.396], [0.624, 3.317, 6.144], [1.197, 3.342, 16.014], [7.702, 6.953, 9.673], [9.727, 0.609, 10.631], [6.477, 1.127, 8.024], [5.732, 0.242, 9.156], [3.692, 6.164, 11.111], [6.718, 10.009, 10.238], [5.425, 2.442, 12.282], [6.797, 8.0, 7.414], [0.856, 3.593, 9.308], [1.538, 8.068, 5.826], [9.853, 0.628, 8.094], [2.889, 5.972, 6.154], [6.051, 10.086, 5.972], [4.613, 6.232, 12.474], [1.162, 1.986, 9.502], [4.785, 4.361, 5.25], [2.011, 5.3, 18.566], [3.232, 2.994, 11.197], [4.723, 2.601, 10.785], [0.283, 0.62, 9.409], [9.567, 6.902, 5.605], [10.157, 3.966, 10.378], [7.014, 9.666, 11.802], [7.518, 6.762, 11.261], [9.976, 4.324, 5.574], [4.895, 9.647, 8.294], [7.15, 6.618, 8.207], [6.222, 2.207, 5.412], [1.787, 0.208, 18.169], [1.355, 7.244, 10.36], [7.487, 4.775, 5.14], [0.604, 3.731, 7.698], [3.409, 4.463, 6.132], [5.507, 8.925, 6.976], [6.265, 3.812, 5.698], [9.332, 4.173, 11.778], [5.565, 6.943, 19.593], [0.049, 7.833, 7.995], [10.408, 1.161, 13.11], [2.859, 7.511, 6.594], [6.062, 6.392, 11.794], [9.984, 9.557, 5.994], [7.96, 0.322, 12.517], [9.77, 0.587, 6.487], [8.9, 3.64, 21.846], [1.907, 8.891, 21.852], [7.15, 10.304, 22.331], [3.65, 1.245, 23.86], [2.048, 3.019, 17.389], [7.028, 0.889, 18.309], [1.897, 3.561, 19.559], [5.402, 2.392, 23.434], [0.401, 7.912, 19.646], [8.551, 7.355, 18.773], [3.656, 8.936, 23.811], [5.381, 3.393, 19.62], [8.556, 2.279, 17.724], [1.904, 6.169, 22.043], [7.153, 6.495, 23.855], [5.313, 4.844, 18.074], [7.152, 5.054, 22.33], [1.903, 3.641, 21.848], [1.751, 4.238, 14.658], [5.405, 3.638, 21.847], [3.652, 10.304, 22.334], [7.327, 5.486, 16.453], [8.902, 8.889, 21.849], [7.067, 6.091, 18.456], [0.154, 6.495, 23.857], [5.401, 0.917, 22.045], [7.153, 1.246, 23.856], [0.123, 10.302, 20.272], [8.764, 3.833, 16.432], [3.355, 8.068, 18.916], [8.901, 2.392, 23.431], [3.654, 3.687, 23.805], [3.596, 2.4, 19.418], [1.904, 7.64, 23.435], [1.903, 0.919, 22.044], [0.152, 1.247, 23.858], [3.654, 6.493, 23.856], [3.784, 4.824, 20.223], [3.941, 9.608, 15.974], [3.656, 10.09, 20.324], [0.152, 10.306, 22.334], [3.653, 5.054, 22.329], [9.118, 8.999, 19.742], [1.185, 7.644, 17.096], [8.929, 3.362, 19.746], [3.801, 6.163, 18.593], [7.112, 4.779, 20.145], [8.772, 4.747, 18.302], [5.701, 2.401, 17.746], [5.403, 7.641, 23.431], [1.902, 2.392, 23.433], [0.152, 8.937, 23.809], [5.222, 8.943, 19.625], [1.892, 9.162, 13.514], [0.181, 2.378, 19.223], [8.902, 0.916, 22.043], [1.876, 9.314, 19.638], [5.401, 8.889, 21.846], [1.2, 0.406, 14.392], [7.136, 9.858, 20.055], [5.403, 6.166, 22.041], [0.072, 4.73, 20.228], [7.15, 8.938, 23.806], [6.122, 8.084, 17.6], [7.152, 3.688, 23.807], [7.141, 2.161, 19.911], [0.15, 3.688, 23.804], [0.152, 5.056, 22.33], [8.903, 7.641, 23.434], [8.903, 6.168, 22.043], [8.917, 10.291, 18.161], [10.458, 0.954, 17.575], [10.052, 4.385, 13.229], [3.691, 1.297, 17.356], [6.589, 1.595, 14.146], [0.32, 10.252, 15.94], [3.801, 6.217, 16.438], [3.218, 0.728, 13.244], [0.748, 6.641, 14.404], [10.342, 2.345, 15.935], [3.477, 2.878, 13.412], [5.248, 10.447, 18.278], [5.815, 8.892, 15.798], [3.538, 9.412, 12.312], [6.749, 0.22, 15.972], [0.143, 4.655, 16.466], [1.614, 5.367, 12.254], [5.494, 4.519, 15.826], [7.432, 3.271, 15.036], [2.342, 7.554, 15.546], [4.803, 2.514, 15.046], [2.182, 1.946, 15.23], [0.048, 6.191, 18.342], [7.803, 8.247, 11.908]]}, "structure_after_r2SCAN": {"cell_angstrom": [10.5, 10.5, 29.0], "elements": "O O O O O O Si O Si Si Si O O O O O Si Si Si O O O O O O Si Si Si O O O Si O O O O Si O O O O Si O O O O Si Si O O Si Si O O Si O O O O O Si Si Si Si O O O Si O O O Si O O Hf O O Hf Hf Hf O O O Hf O O O O Hf O O O Hf O O Hf O O O O Hf O Hf O O Hf O O O O O O Hf Hf Hf O Hf Hf O O O Hf Hf O Hf O O O Hf O Hf O O O O O O O O Hf Hf O O Hf O Dy Dy O O O O O Po O Po Po O O O Dy O Po O O Dy O", "tags": "0100011001001011101011011001110111101000011011110111000011000001101010102222111211211221221221212221112212222111221111111222111212112121212222111111111111111111111111", "positions_angstrom": [[2.609, 7.785, 8.178], [8.42, 5.524, 11.635], [5.663, 5.964, 8.395], [4.306, 8.141, 6.229], [8.296, 1.01, 6.066], [4.496, 5.063, 13.462], [9.206, 1.262, 11.957], [8.242, 5.737, 7.39], [5.286, 4.387, 8.328], [0.841, 5.258, 13.59], [10.488, 8.053, 6.343], [6.395, 3.799, 7.319], [1.908, 4.805, 9.569], [2.153, 3.563, 5.609], [5.432, 3.672, 9.761], [1.212, 9.77, 9.438], [2.12, 5.881, 10.749], [8.825, 5.439, 5.903], [1.273, 8.184, 9.008], [3.838, 4.085, 7.666], [4.693, 1.133, 9.995], [4.1, 7.662, 13.159], [0.274, 1.742, 5.899], [8.515, 2.74, 11.848], [5.657, 9.835, 12.646], [6.728, 1.001, 6.396], [0.624, 3.317, 6.144], [1.126, 3.395, 15.846], [7.707, 6.966, 9.662], [9.693, 0.586, 10.588], [6.477, 1.127, 8.024], [5.725, 0.248, 9.148], [3.678, 6.202, 11.01], [6.74, 10.018, 10.193], [5.384, 2.459, 12.197], [6.797, 8.0, 7.414], [0.854, 3.601, 9.302], [1.538, 8.068, 5.826], [9.853, 0.628, 8.094], [2.889, 5.972, 6.154], [6.051, 10.086, 5.972], [4.563, 6.269, 12.394], [1.149, 1.993, 9.502], [4.785, 4.361, 5.25], [1.897, 5.379, 18.34], [3.179, 3.016, 11.085], [4.67, 2.605, 10.732], [0.28, 0.625, 9.403], [9.567, 6.902, 5.605], [10.143, 3.986, 10.342], [7.007, 9.674, 11.76], [7.501, 6.782, 11.249], [9.976, 4.324, 5.574], [4.895, 9.647, 8.294], [7.15, 6.618, 8.207], [6.222, 2.207, 5.412], [1.706, 0.262, 17.905], [1.336, 7.276, 10.348], [7.487, 4.775, 5.14], [0.604, 3.731, 7.698], [3.409, 4.463, 6.132], [5.507, 8.925, 6.976], [6.265, 3.812, 5.698], [9.294, 4.178, 11.726], [5.442, 7.005, 19.35], [0.049, 7.833, 7.995], [10.401, 1.27, 12.989], [2.859, 7.511, 6.594], [6.035, 6.436, 11.763], [9.984, 9.557, 5.994], [7.943, 0.338, 12.47], [9.77, 0.587, 6.487], [8.779, 3.692, 21.574], [1.786, 8.944, 21.581], [7.03, 10.357, 22.06], [3.53, 1.298, 23.588], [2.051, 3.126, 17.156], [6.936, 0.941, 18.084], [1.81, 3.634, 19.327], [5.281, 2.444, 23.162], [0.266, 7.951, 19.463], [8.434, 7.408, 18.529], [3.535, 8.989, 23.54], [5.279, 3.45, 19.388], [8.444, 2.325, 17.48], [1.783, 6.222, 21.772], [7.032, 6.548, 23.584], [5.196, 4.917, 17.835], [7.031, 5.107, 22.058], [1.782, 3.694, 21.577], [1.776, 4.267, 14.513], [5.285, 3.69, 21.575], [3.531, 10.356, 22.063], [7.225, 5.543, 16.204], [8.781, 8.941, 21.578], [6.954, 6.16, 18.208], [0.033, 6.548, 23.586], [5.28, 0.97, 21.774], [7.032, 1.299, 23.584], [0.0, 10.378, 19.949], [8.688, 3.888, 16.206], [3.25, 8.142, 18.606], [8.781, 2.445, 23.159], [3.533, 3.739, 23.534], [3.506, 2.45, 19.189], [1.784, 7.693, 23.164], [1.782, 0.971, 21.773], [0.031, 1.299, 23.586], [3.534, 6.546, 23.584], [3.67, 4.874, 19.96], [3.852, 9.671, 15.682], [3.528, 10.141, 20.041], [0.032, 10.358, 22.062], [3.532, 5.107, 22.058], [8.995, 9.046, 19.498], [1.056, 7.73, 16.937], [8.818, 3.423, 19.494], [3.693, 6.226, 18.364], [7.007, 4.835, 19.87], [8.668, 4.805, 18.036], [5.612, 2.484, 17.49], [5.282, 7.694, 23.16], [1.782, 2.444, 23.162], [0.031, 8.99, 23.537], [5.104, 9.002, 19.378], [1.788, 9.175, 13.198], [0.091, 2.456, 18.931], [8.782, 0.968, 21.772], [1.761, 9.345, 19.381], [5.28, 8.942, 21.575], [1.172, 0.39, 14.204], [7.019, 9.924, 19.788], [5.282, 6.219, 21.769], [-0.05, 4.777, 19.957], [7.029, 8.99, 23.534], [6.024, 8.12, 17.341], [7.032, 3.741, 23.536], [7.031, 2.219, 19.672], [0.029, 3.741, 23.533], [0.032, 5.109, 22.059], [8.782, 7.694, 23.163], [8.783, 6.22, 21.772], [8.782, 10.318, 17.883], [10.354, 0.965, 17.396], [10.036, 4.376, 13.162], [3.609, 1.354, 17.153], [6.503, 1.624, 13.993], [0.256, 10.253, 15.71], [3.67, 6.317, 16.204], [3.238, 0.706, 13.093], [0.704, 6.686, 14.25], [10.297, 2.382, 15.787], [3.393, 2.885, 13.33], [5.164, 10.492, 17.997], [5.721, 8.943, 15.571], [3.497, 9.43, 12.155], [6.675, 0.23, 15.728], [0.071, 4.714, 16.203], [1.598, 5.347, 12.159], [5.412, 4.516, 15.673], [7.339, 3.322, 14.826], [2.235, 7.649, 15.425], [4.695, 2.516, 14.898], [2.113, 1.953, 15.016], [-0.072, 6.255, 18.144], [7.808, 8.264, 11.882]]}, "notes_on_the_results": {"known_limit": "Where our DFT code holds a lanthanide's 4f shell in the core, it uses pslibrary's PAW files with an added f projector. That projector was set by agreement with VASP, so a repeat in VASP isn't wholly independent. "}, "run_times": ["melt and quench of 2 cells with the learned potential PET-MAD, 64 runs (166 atoms): 2,064 to 7,037 s each on 4 vCPUs (AMD EPYC, Intel Xeon).", "r²SCAN relaxation in our DFT code, 128 runs (166 atoms): 518 to 2,985 s each on 16 vCPUs (AMD EPYC, Intel Xeon).", "HSE06 single point in our DFT code, 4 runs (166 atoms): 875 to 1,582 s each on 16 vCPUs (AMD EPYC, Intel Xeon)."]}